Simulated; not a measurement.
{"formula": "Cu2CdSiTe2Se2", "space_group": "Fmm2", "property": "surface energy and band edges", "of": {"face": "(1 1 3)", "terminations": ["half a plane of Cu, with Se at 0.29 Å beneath it as cut", "half a plane of Cu, with Te at 0.37 Å beneath it as cut"]}, "method": {"name": "r²SCAN+rVV10 on a slab", "program": "dft"}, "notes": ["The cut leaves half of one plane on each side, and a face that ends in a whole plane can have very different values.", "The cut breaks 3.2 Cu–Se (2.42 Å), 3.2 Cu–Te (2.55 Å), 1.6 Cd–Se (2.70 Å) and 1.6 Si–Te (2.52 Å) bonds per nm², for the two new faces together.", "The slab's two sides differ, so its energy and stress are their means, and any pair of numbers is in the order of the terminations.", "The slab is bare and stoichiometric. A learned potential (PET-OMat) chose its cut.", "The values leave out spin–orbit coupling.", "The remaining notes are on the crystal's structure and ground state.", "r²SCAN+rVV10 puts Cu's and Ag's filled d levels too high, so such a compound's gap is typically 0.6 to 1.1 eV too narrow, and can close."], "caution": "Some of these results are doubtful; see the notes after them.", "structure": {"cell": {"a": 8.347, "b": 8.419, "c": 11.27}, "sites": [["Cu", "8b", 0.25, 0.25, 0], ["Cd", "4a", 0, 0, 0.2271], ["Si", "4a", 0, 0, 0.7296], ["Te", "8c", 0, 0.2308, 0.8715], ["Se", "8d", 0.2215, 0, 0.6047]], "relaxed_in": "r²SCAN+rVV10", "starting_structure": "a calculated one from the Open Quantum Materials Database", "slab": {"atoms": 96, "thickness_A": 19.0, "surface_cell": {"a": 10.92, "b": 11.86, "gamma": 74.7}}}, "values": {"mean_surface_energy_J_per_m2": null, "ionisation_energy_eV": null, "electron_affinity_eV": null}, "ground_state": {"method": "r²SCAN+rVV10", "program": "dft", "energy_above_hull_meV_per_atom": 32, "magnetic_order": "none"}, "notes_on_the_results": {"notes": ["As cut, the slab has an electric field inside, from a polar cut or from charge that passes between its sides, and it wasn't relaxed. Another termination of this face needn't have one. Such a field tilts a slab's levels, and makes its energy depend on its thickness. So its figures are unreliable, and none is given as a value."], "on_the_method": {"known_error": "None applies, since it gives no value."}}, "run_times": {"this_property": ["The learned potential PET-OMat, first guess at the structure, which DFT may not use (8 atoms): 11 s on 4 vCPUs (AMD EPYC).", "The learned potential PET-OMat, screening and relaxations of candidate slabs, 4 runs (at most 128 atoms): from 43 s (1 face) to 5.2 min (13 faces) on 16 vCPUs (AMD EPYC), summing to 9.0 min.", "r²SCAN+rVV10 single point, 19 runs: from 23 s (8 atoms, 1,024 k-points) to 9.8 min (96 atoms, 25 k-points, cell with vacuum) on 16 vCPUs (Intel Xeon), summing to 46 min.", "r²SCAN+rVV10 single point, 6 runs: from 22 s (8 atoms, 128 k-points) to 1.7 min (16 atoms, 84 k-points) on 4 vCPUs, summing to 5.3 min.", "r²SCAN+rVV10 relaxation in a fixed cell, 6 runs (cell with vacuum): from 68 s (24 atoms, 16 k-points, 6 steps) to 6.0 min (64 atoms, 12 k-points, 6 steps) on 16 vCPUs (Intel Xeon), summing to 17 min.", "r²SCAN+rVV10 single point with band energies, 3 runs (cell with vacuum): from 84 s (40 atoms, 16 k-points, bands at 20 k-points) to 3.2 min (48 atoms, 15 k-points, bands at 22 k-points) on 16 vCPUs (Intel Xeon), summing to 7.7 min.", "r²SCAN+rVV10 single point with band energies, 2 runs (8 atoms, bands at 1 k-point): 15 s (75 k-points) and 20 s (5×5×5 k-mesh) on 4 vCPUs (Intel Xeon).", "HSE06 single point with band energies (8 atoms, 75 k-points, bands at 1 k-point): 29 s on 16 vCPUs (Intel Xeon).", "HSE06 single point, 3 runs (cell with vacuum): from 2.5 min (24 atoms, 9 k-points) to 6.4 min (48 atoms, 6 k-points) on 16 vCPUs (Intel Xeon), summing to 12 min.", "Together these used 25 vCPU-hours.", "These runs were for 6 cuts of its faces together."]}}